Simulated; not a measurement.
{"formula": "AgInSe2", "space_group": "I-42d", "property": "vacancy", "of": {"defect": "Se vacancy", "charge": 0}, "method": {"name": "r²SCAN+rVV10 supercell, relaxed in a fixed cell", "program": "dft", "known_error": "In 25 pure metals the vacancy's energy was 0.3 eV from the measured one on average and up to 1.1 eV off, and five vacancies other than O's in compounds with a gap were 0.2 to 1.1 eV too low; no alloy or metallic compound was checked, and of magnetic compounds only two oxides, whose O vacancies were 0.3 and 0.9 eV too high."}, "notes": ["It is in a supercell of 64 atoms that repeats every 12.2 Å.", "In the compound the chemical potential of Se is at most its element's, and wherever it is lower, the vacancy costs less by as much.", "Only the neutral defect was calculated, though in a crystal with a gap a charged one may cost less.", "The remaining notes are on the crystal's structure and ground state.", "r²SCAN+rVV10 puts Cu's and Ag's filled d levels too high, so such a compound's gap is typically 0.6 to 1.1 eV too narrow, and can close."], "structure": {"cell": {"a": 6.117, "c": 11.803}, "sites": [["Ag", "4a", 0, 0, 0], ["In", "4b", 0, 0, 0.5], ["Se", "8d", 0.2555, 0.25, 0.125]], "relaxed_in": "r²SCAN+rVV10", "starting_structure": "a measured one from the Crystallography Open Database"}, "values": {"formation_energy_with_its_atom_put_in_its_element_eV": 2.08, "the_same_with_no_atom_moved_eV": 3.26, "element_as": "trigonal Se (space group P3_121)", "change_of_net_moment_muB": 0.0}, "ground_state": {"method": "r²SCAN+rVV10", "program": "dft", "energy_above_hull_meV_per_atom": 0, "magnetic_order": "none"}, "notes_on_the_results": {"notes": ["Relaxing moves the nearest atoms: 2 In by 0.47 Å inwards on average; 2 Ag by 0.99 Å inwards on average. The distances that shorten by 0.4 Å or more, to under 3.6 Å, are 1 Ag–Ag from 4.25 to 2.77 Å and 4 Ag–In from 4.29 to 3.03 Å.", "The crystal's gap in r²SCAN+rVV10 is 0.37 eV, and the vacancy leaves no level deep in it, and no free electrons or holes. Its filled levels lie in the valence band or near it, so any electrons that it frees lie that low, which doesn't rule out a deep donor.", "A learned potential (PET-OMat) gave DFT its first guess. It also pushed the atoms around this vacancy to look for other minima, and the lowest that it reached in that way led DFT to the form that counts. Such a search can miss a still lower one. Also relaxed: the same site from its first guess, 0.19 eV higher (its largest move is In's 0.64 Å and its shortest new contact is In–In at 2.98 Å)."]}, "run_times": {"this_property": ["The learned potential PET-OMat, relaxations of a supercell with a vacancy (63 atoms, 1 defect position): 48 s on 16 vCPUs (AMD EPYC).", "r²SCAN+rVV10 relaxation in a fixed cell, 4 runs (9 k-points): from 68 s (64 atoms, 5 steps) to 1.8 min (63 atoms, 8 steps) on 16 vCPUs (AMD EPYC), summing to 5.6 min.", "r²SCAN+rVV10 single point, 8 runs (63 atoms): from 45 s (9 k-points) to 2.1 min (9 k-points, spin-polarised) on 16 vCPUs (AMD EPYC), summing to 13 min.", "r²SCAN+rVV10 single point (8 atoms, 72 k-points): 10 s on 4 vCPUs (AMD EPYC).", "Together these used 5.1 vCPU-hours.", "Its runs, timed or not, include those on the perfect crystal, but not any shared ones behind its element's energy."]}}